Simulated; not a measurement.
{"formula": "TlMgMnCl6", "space_group": "P-3", "property": "refractive index and optical absorption", "method": {"name": "r²SCAN+U+rVV10 by independent particles, moved to HSE06's gap, without excitons, local fields, phonons or spin–orbit coupling", "program": "dft", "known_error": "We have no test on magnets, and in our tests on 54 other crystals with direct gaps over 1.2 eV, it missed the refractive index measured below the gap by 3% on average."}, "notes": ["In a magnet one shift for all transitions is crude, and those within an ion's own shell, which colour many such crystals, are missing. If p, d or f levels of Tl form a band edge, spin–orbit coupling mixes them, which can brighten a weak or forbidden transition, though not one that parity forbids.", "The onsets share the error of HSE06's gap. In our tests on 44 magnetic insulators of 3d metals, HSE06 missed the measured gap, mostly an edge of absorption, by 0.7 eV on average, and was usually too wide.", "The remaining notes are on the crystal's structure and ground state.", "In our tests on five chlorides and bromides, the gap in r²SCAN with a U was up to 1.5 eV too narrow.", "r²SCAN+U+rVV10 can choose the wrong magnetic order, or give one to a crystal that really has none."], "caution": "The crystal's structure or ground state is in some doubt; see the notes after the results.", "values": {"refractive_index_at_long_wavelengths": 2.03, "electronic_permittivity": 4.12, "refractive_index_at_589_nm": 2.0, "refractive_index_at_589_nm_by_polarisation": {"across c": 1.69, "along c": 2.52}, "birefringence_at_long_wavelengths": 0.069, "birefringence_at_589_nm": 0.832, "abbe_number": null, "onset_of_direct_absorption_at_1_per_μm_eV": 1.77, "onset_above_band_gap_eV": 0.21, "onset_of_direct_absorption_at_10_per_μm_eV": 1.85, "direct_absorption_at_589_nm_per_μm": 19, "efficiency_of_an_ideal_solar_cell_0.5_μm_thick_by_direct_absorption_percent": 21.8}, "structure": {"cell": {"a": 6.453, "c": 12.683}, "sites": [["Tl", "1a", 0, 0, 0], ["Tl", "1b", 0, 0, 0.5], ["Mg", "2d", "1/3", "2/3", 0.2349], ["Mn", "2d", "1/3", "2/3", 0.7632], ["Cl", "6g", 0.0017, 0.344, 0.1145], ["Cl", "6g", 0.0036, 0.6373, 0.3361]], "relaxed_in": "r²SCAN+U+rVV10 (U = 1.7 eV on Mn)", "starting_structure": "a calculated one from the Alexandria database"}, "ground_state": {"method": "r²SCAN+U+rVV10", "program": "dft", "energy_above_hull_meV_per_atom": 47, "magnetic_order": "antiferromagnetic"}, "notes_on_the_results": {"notes": ["Every transition is moved up by 0.67 eV, which makes the least direct gap 1.76 eV, as in HSE06. The band gap in HSE06 is 1.56 eV, and without phonons nothing is absorbed between the two.", "The transition across r²SCAN+U+rVV10's least direct gap, at A, is weak: its Kane energy 2|p|²/m is 0.11 eV, as a mean over polarisations (0.17 across c and 0.00 along c). That is summed over the 2 transitions within about 0.03 eV of the lowest. No transition at that point up to 3.0 eV higher has a mean Kane energy of 1 eV. But absorption is strong just above that gap, so the transition across the least direct gap doesn't describe the edge.", "The polarisations' onsets lie close together: their spread, from where one reaches 1 per μm to where all do, is 0.01 eV.", "Up to 9 eV, the mean ε₂, smoothed by 0.1 eV, has 5 peaks, of which the lowest in energy and the most prominent are 4.7 at 1.9 eV, 1.3 at 4.0 eV, 2.5 at 6.4 eV and 2.8 at 7.2 eV.", "Light of 589 nm lies above the direct gap, so the index there is the real part of a complex one, which we haven't tested and which can change fast with the wavelength. The mean index doesn't rise from 656 nm to 486, where it is 3.30 and 1.30, so it has no Abbe number.", "Sunlight (AM1.5G) offers 26.9 mA/cm² above the band gap of 1.56 eV, of which a film 500 nm thick on a mirror, with no reflection at its front, absorbs 18.9 by direct transitions. With only the radiative loss of a perfect absorber with that gap, a film's efficiency would be 21.8%.", "The remaining notes are on the crystal's structure and ground state.", "The crystal's relaxation began in space group P-31c with 18 atoms in the primitive cell, and didn't keep that symmetry.", "Against the structure on which the magnetic orders were first compared, the lowest one's relaxation strains the crystal by up to 3.7% and shifts atoms by up to 0.36 Å."]}, "run_times": {"this_property": ["HSE06 single point with band energies (18 atoms, 32 k-points, bands at 3 k-points, spin-polarised): 65 s on 16 vCPUs (AMD EPYC).", "r²SCAN+U+rVV10 single point with independent-particle optics (18 atoms, 96 k-points, 173 bands, k·p interpolation between the k-points, spin-polarised): 37 s on 16 vCPUs (AMD EPYC).", "r²SCAN+U+rVV10 single point with independent-particle optics (18 atoms, 96 k-points, 1 k-point for the optics, 38 empty bands, spin-polarised): 85 s on 16 vCPUs (Intel Xeon).", "Together these used 50 vCPU-minutes."]}}